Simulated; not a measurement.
{"step": "CHNC* → CH* + CN*", "face": "ScSi(010)", "about": "Part of a network of reactions for the thermal atomic layer deposition of ScSi on itself. The slab was cut from the crystal at rev-vdW-DF2's lattice (a = 3.975, b = 9.870, c = 3.658 Å), and is 7.6 Å thick, with its lowest 50% of atoms held and Sc and Si outermost. In rev-vdW-DF2 it had the lowest surface energy of 26 endings of 9 low-index faces that aren't polar, each in its smallest cell, at chemical potentials midway between those of the film's equilibria with its two neighbouring solids. In rev-vdW-DF2's tests of this slab with Cl, CO and an adatom, a finer k-mesh than the energies' moved an energy of adsorption by up to 0.01 eV (0.6%), a wider cell (where the site was the same) by 0.007 eV (0.3%), and more held layers by 0.02 eV (1.1%), where the percentages are of those energies' mean size. Its low work function can bring the program's warning of density in the vacuum, but 7.5 Å more vacuum moved the energies of HN(CH₃)₂, CH₃ and Br by at most 0.001 eV (0.1% of their binding).", "method": "Plane-wave PAW DFT in our DFT code. rev-vdW-DF2 made the structures and vibrations, from starts that learned potentials proposed, and r²SCAN+rVV10, optB88-vdW and RPBE are single points on those structures. optB88-vdW is close kin to rev-vdW-DF2, so their agreement shows little, and RPBE has no dispersion, so it binds large fragments too weakly. A star marks what is adsorbed. Each fragment is alone in its cell on a clean face, where a film that grows is crowded and rough. Energies are electronic, with no zero-point energy unless they say so. The slab is Sc32Si32, with its lowest 32 atoms held, in a cell of 1.16 nm² by 22.5 Å, with a dipole correction. Its k-mesh is 2×2 shifted for structures and 3×3 for energies, which are extrapolated from a Gaussian smearing of 0.2 eV. Each energy had a search for lower electronic states. rev-vdW-DF2's also tested for a magnet, and the other methods have spin only where it found one. Wavenumbers are with the slab held still, so by the reduced mass the stretch of a bond to one of its atoms is too low, by up to about half where that atom is much the lighter. Reactants and products are each at their lowest found, and apart, from runs that aren't among those timed here. Atoms count as bonded within 1.22 times the sum of their covalent radii plus 0.1 Å, and hollows of different stacking aren't told apart.", "search": "The learned potential PET-MAD began 18 scans and 40 guesses with the bonds half made, and refined the lowest, which it also tried at 24 other places. Another learned potential climbed from 32 copies of the lowest tops. DFT tried 2 of the lowest paths, and a lower one may exist. Moves between sites and conformers are taken to be faster than the step. One calculator jumped between all these structures, which is the likely cause of any warning on its trajectory's energy.", "known_errors": ["Against 15 barriers of small molecules on Ru, Rh, Ir and NiAl, derived from measurements (three are those of functionals that match molecular beams, one of them RPBE), the mean absolute error was 0.41 eV (46% of the mean size) in rev-vdW-DF2, 0.50 (55%) in r²SCAN+rVV10, 0.35 (39%) in optB88-vdW and 0.16 (18%) in RPBE. On average rev-vdW-DF2 put the 7 from the gas 0.56 eV (77%) too low, the 5 splittings on the surface 0.29 eV (31%) too low and the 3 recombinations 0.28 eV (22%) too high. In rev-vdW-DF2, 29 differences between them of over 0.2 eV (0.87 on average) were 58% off, and 86% had the right sign. So rev-vdW-DF2 missed our pass mark (0.2 eV and 25%, with differences under 50% off and 85% right in sign). RPBE met it. Trends between faces are barely tested. No measured case had a halogen, a precursor or a large ligand, or was on Mo or a silicide.", "A random 162 steps were searched again on PET-MAD alone, about three times as hard and from another seed. In rev-vdW-DF2 its top was over 0.1 eV lower (about 14% of a typical barrier) in 24, and that much higher in 11. Only 10 of the lower ones were converged saddles that lead to the products, and those were at most 0.5 eV lower.", "As a test of the program alone, VASP made r²SCAN+rVV10 single points on the same structures for 1099 steps of smaller fragments without spin. Its barriers differed from our DFT code's by a mean 0.004 eV (0.6% of their mean size), and by at most 0.03."], "outcome": "The top is a saddle that was converged on DFT's forces, with a negative curvature along its mode. DFT relaxations from its two sides gave the structures before and after it. Those could stop at 0.05 eV/Å, so either may be a shelf and no true minimum.", "top_above_the_reactants_eV": {"rev-vdW-DF2": 0.87, "r²SCAN+rVV10": 0.88, "optB88-vdW": 0.85, "RPBE": 0.86, "range": "0.03 eV, 3% of their mean size (0.03 eV without RPBE)"}, "reaction_energy_eV": {"rev-vdW-DF2": -1.04, "r²SCAN+rVV10": -1.24, "optB88-vdW": -1.13, "RPBE": -1.15, "range": "0.20 eV, 18% of their mean size (0.20 eV without RPBE)", "signs": "agree"}, "rates": {"about": "By transition-state theory, at kT/h over the highest in free energy of the top and the two sides, with no tunnelling, diffusion or count of equivalent paths. Where two fragments meet, a constant is per site, and is to be multiplied by both coverages. The adsorbate's atoms vibrate harmonically on a rigid slab, with imaginary modes and those under 50 cm⁻¹ raised to that, which understates the entropy of what is loosely bound.", "°C": [200, 300, 400], "forward": {"rev-vdW-DF2_zero_point_change_to_the_top_eV": -0.06, "rev-vdW-DF2_prefactor_over_the_top_at_300_°C_per_s": "8.9e+12", "log10_rate_constant_per_s": {"rev-vdW-DF2": [4.2, 5.8, 6.9], "r²SCAN+rVV10": [4.2, 5.8, 6.9], "optB88-vdW": [4.5, 6.0, 7.1], "RPBE": [4.4, 5.9, 7.0], "range": [0.3, 0.2, 0.2], "range_without_RPBE": [0.3, 0.2, 0.2]}}, "backward": {"rev-vdW-DF2_zero_point_change_to_the_top_eV": 0.01, "rev-vdW-DF2_prefactor_over_the_top_at_300_°C_per_s": "2.6e+12", "log10_rate_constant_per_s": {"rev-vdW-DF2": [-8.0, -4.4, -1.9], "r²SCAN+rVV10": [-10.2, -6.3, -3.5], "optB88-vdW": [-8.7, -5.0, -2.5], "RPBE": [-9.1, -5.4, -2.7], "range": [2.2, 1.9, 1.6], "range_without_RPBE": [2.2, 1.9, 1.6]}}}, "in_rev-vdW-DF2": {"apart": {"CHNC*": "C to 2 Sc (×2); N to 1 Sc", "CH*": "C to 2 Sc and 1 Si", "CN*": "C to 2 Sc; N to 1 Sc"}, "along_the_path": {"before": {"eV_against_the_top_on_the_structures_mesh": -0.78, "parting_N2–C3_Å": 1.35, "bonded": "C to 2 Sc (×2); N to 1 Sc"}, "top": {"eV_against_the_top_on_the_structures_mesh": 0.0, "parting_N2–C3_Å": 1.84, "bonded": "C to 2 Sc; N to 1 Sc; C to 2 Sc and 1 Si"}, "after": {"eV_against_the_top_on_the_structures_mesh": -1.85, "parting_N2–C3_Å": 4.0, "bonded": "C to 2 Sc; N to 1 Sc; C to 2 Sc and 1 Si"}}, "at_the_top": {"bonds_to_the_slab_Å": {"C1–Sc(s)": [2.31, 2.44], "N2–Sc(s)": [2.38], "C3–Si(s)": [2.18], "C3–Sc(s)": [2.25, 2.36]}, "own_bonds_Å": {"C1–N2": 1.22, "N2–C3": 1.84, "C3–H4": 1.1}, "bader_charge_e": -1.75, "bader_charges_e": {"C1": 0.29, "N2": -1.22, "C3": -0.83, "H4": 0.01}, "work_function_eV": {"clean": 2.93, "with_it": 3.58}, "d_band_centre_of_the_bonded_atoms_when_clean_eV": 1.38, "largest_move_of_a_slab_atom_Å": 0.22, "wavenumbers_cm-1": "549i 160 205 257 298 337 408 465 612 1024 1725 2977", "structure_Å": "C1 0.00 0.00 1.68; N2 0.36 1.05 2.17; C3 0.68 2.67 1.33; H4 1.16 3.16 2.19; Sc(s) 1.59 1.00 0.13; Sc(s) -0.71 -1.59 0.16; Si(s) 1.51 3.67 -0.41; Sc(s) -1.14 3.60 0.14"}}, "run_times": ["a search for a fragment's poses with the learned potential PET-MAD (68 atoms): 407 s on 16 vCPUs (Intel Xeon).", "a search for a step's saddles with the learned potential PET-MAD (68 atoms): 342 s on 16 vCPUs (AMD EPYC).", "rev-vdW-DF2 search for a saddle and its ends in our DFT code, with the learned potential PET-MAD choosing the steps (68 atoms): 462 s on 16 vCPUs (AMD EPYC).", "rev-vdW-DF2 relaxation of a slab in our DFT code (64 atoms): 66 s on 16 vCPUs (Intel Xeon).", "rev-vdW-DF2 single point on a slab in our DFT code, with a search for lower electronic states, 3 runs (64 to 68 atoms): 38 to 472 s each on 16 vCPUs (AMD EPYC, Intel Xeon).", "r²SCAN+rVV10 single point on a slab in our DFT code, with a search for lower electronic states, 2 runs (64 to 68 atoms): 156 to 267 s each on 16 vCPUs (Intel Xeon).", "optB88-vdW single point on a slab in our DFT code, with a search for lower electronic states, 2 runs (64 to 68 atoms): 35 to 47 s each on 16 vCPUs (AMD EPYC).", "RPBE single point on a slab in our DFT code, with a search for lower electronic states, 2 runs (64 to 68 atoms): 55 to 60 s each on 16 vCPUs (Intel Xeon).", "searches for saddles and their ends with a learned potential, and not DFT (68 atoms): 25 s on one shared H100.", "rev-vdW-DF2 force constants of an adsorbate by finite differences in our DFT code (68 atoms): 270 s on 16 vCPUs (AMD EPYC)."]}